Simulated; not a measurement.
{"material": "amorphous Mg₀.₉Ba₀.₁O₁ on monolayer MoS₂", "family": "amorphous insulators on monolayer channels", "design": {"channel": "MoS2", "host": "Mg", "guest": "Ba", "share": 0.1, "nitrogen": 0}, "what": "one periodic stack of amorphous Mg₀.₉Ba₀.₁O₁ and monolayer MoS₂, with two interfaces", "formula": "Ba7Mg63Mo12H8O74S24", "method": "A stack is periodic, with one perfect trigonal prismatic sheet of 12 formula units between the two faces of a film of the insulator. The film was melted and quenched alone by the learned potential PET-MAD, with every mass set to 25 u, and four hydrogens on each face, which extra anions balance (two H₂O in an oxide). Restraints kept it within 21 Å, the anions apart, and each hydrogen on an anion near its face. That potential, with D3's dispersion, laid the sheet on the film and set the stack's height. Then r²SCAN+rVV10 relaxed its atoms for up to about eight steps at Γ, and r²SCAN at one other k-point lined up the sheet and the film's middle by the potentials at their atoms. The insulator's edges are medians over 6 cells of the glass alone, which PET-MAD quenched and r²SCAN relaxed. They are from PBE0 with 1/ε∞ of exact exchange, in one snapshot of PET-MAD's zero-point and 300 K vibrations. The sheet is cut from the 2H crystal, as r²SCAN+rVV10 relaxes that. Its edges are the free sheet's in HSE06, each moved as spin–orbit coupling moves r²SCAN's. The code is our DFT code, but for the crystal, the spin–orbit shifts and the glass's ε∞, which are VASP's.", "check_against_measurements": {"summary": "This method failed its check, against 20 barriers for holes by photoemission on MoS₂ and WS₂ of one or more layers. A change of insulator was 1.31 eV off (root mean square), where 0.5 was allowed and predicting no change gives 1.28. The values were 1.0 eV off, and the worst, one each of TiO₂ and ZnO, 2.5 eV. Three changes of channel on silica were 0.95 eV off, against 0.57. Six conduction edges by internal photoemission were from 0.4 eV too low to 1.4 eV too high. These figures are from before hydrogen was tethered to the anions in the melt. The channel's gap, which the barrier for electrons subtracts, is unchecked, as are the density, the permittivity and the bonds.", "properties": {}}, "caveats": ["The barriers rest on the dipoles of the film's faces, which the potential and the assumed amount of hydrogen set, and the standard errors leave that out. The potential feels no long-range field, and nothing keeps a film unpolarised. So a stack's barriers are for the film's middle, between faces whose own can differ by 2 eV. An insulator that is grown on a sheet may meet it quite differently, and its screening of the sheet's gap isn't included.", "A stack has a gap if r²SCAN gives it over 0.3 eV at its one k-point. The others are averaged in, and the mean is unsound if they are the majority.", "By our own rule, a cell is partly crystallised if its cations' strongest Bragg peak is over half a perfect crystal's. Glassy ones have 0.15 to 0.4 of it, and some lie between.", "The hybrid's gaps of these glasses can miss those of real films by about 2 eV either way. Silica's is 9.9 eV against a measured 8.9 (Afanas'ev and Stesmans, 2000).", "The quick quench leaves defects in some films, such as molecules of water, or silicon with under four anions."], "this_stack": {"electron_barrier_ev": 3.124, "hole_barrier_ev": 0.305, "r2scan_gap_at_one_k_point_ev": 0.573}, "mean_of_all_stacks": {"electron_barrier_ev": 3.234, "hole_barrier_ev": 0.196, "percent_with_a_gap": 68.75}, "partly_crystallised": false, "strongest_bragg_peak_of_the_cations": 0.21, "closest_pair_across_without_hydrogen": {"atoms": "S–O", "angstrom": 2.84}, "hydrogens_on_no_anion": 0, "oxygens_with_two_or_more_hydrogens": 0, "quench_ps": 14.7, "structure_from_learned_potential": {"lattice_angstrom": [[11.0, 0.0, 0.0], [-5.5, 9.526, 0.0], [0.0, 0.0, 26.81]], "sites_fractional": [["Mo", 0.1727, 0.6689, 0.0541], ["S", 0.8387, 0.3351, 0.9965], ["S", 0.8401, 0.3341, 0.1122], ["Mo", 0.3393, 0.0018, 0.0545], ["S", 0.0053, 0.6682, 0.997], ["S", 0.0061, 0.6675, 0.1128], ["Mo", 0.1725, 0.1685, 0.0542], ["S", 0.8372, 0.8324, 0.9984], ["S", 0.8383, 0.8348, 0.1129], ["Mo", 0.3396, 0.5012, 0.0533], ["S", 0.0056, 0.1687, 0.9966], ["S", 0.0065, 0.1694, 0.1124], ["Mo", 0.5048, 0.8349, 0.0542], ["S", 0.1724, 0.5023, 0.9958], ["S", 0.1748, 0.5032, 0.1104], ["Mo", 0.5055, 0.3345, 0.054], ["S", 0.1719, 0.0007, 0.9967], ["S", 0.1729, 0.0026, 0.1125], ["Mo", 0.671, 0.6667, 0.0548], ["S", 0.339, 0.3338, 0.9957], ["S", 0.3393, 0.3354, 0.1118], ["Mo", 0.8388, 0.0021, 0.0548], ["S", 0.5069, 0.6692, 0.9964], ["S", 0.5047, 0.6673, 0.1116], ["Mo", 0.6726, 0.1683, 0.0546], ["S", 0.3384, 0.8354, 0.9962], ["S", 0.3384, 0.8356, 0.1123], ["Mo", 0.8386, 0.5009, 0.0545], ["S", 0.5059, 0.1672, 0.9965], ["S", 0.5065, 0.1695, 0.1124], ["Mo", 0.0058, 0.8341, 0.0552], ["S", 0.6721, 0.5016, 0.9963], ["S", 0.6707, 0.501, 0.1121], ["Mo", 0.0063, 0.3353, 0.054], ["S", 0.6724, 0.002, 0.9963], ["S", 0.6715, 0.0015, 0.1126], ["O", 0.5399, 0.2095, 0.8575], ["Ba", 0.5955, 0.3471, 0.5681], ["O", 0.8164, 0.9316, 0.344], ["O", 0.8611, 0.6629, 0.3275], ["Mg", 0.6006, 0.2392, 0.238], ["O", 0.1369, 0.7869, 0.3972], ["O", 0.7268, 0.5718, 0.7879], ["Mg", 0.941, 0.2627, 0.8254], ["O", 0.3637, 0.6786, 0.4062], ["O", 0.0736, 0.2015, 0.8127], ["O", 0.5546, 0.7929, 0.7696], ["O", 0.1187, 0.9729, 0.321], ["O", 0.4295, 0.0747, 0.2551], ["O", 0.052, 0.4553, 0.4015], ["Mg", 0.4089, 0.7501, 0.617], ["Mg", 0.3294, 0.8362, 0.7302], ["O", 0.3199, 0.8464, 0.4794], ["O", 0.2568, 0.4571, 0.7455], ["Mg", 0.7535, 0.0388, 0.2961], ["O", 0.0036, 0.6888, 0.8727], ["Mg", 0.2818, 0.9675, 0.6273], ["O", 0.5883, 0.9464, 0.8539], ["Mg", 0.2245, 0.2645, 0.7609], ["Mg", 0.4068, 0.114, 0.8053], ["Mg", 0.5806, 0.1282, 0.3279], ["O", 0.0037, 0.4972, 0.7047], ["Mg", 0.2291, 0.4784, 0.3782], ["O", 0.692, 0.3323, 0.7], ["O", 0.0292, 0.2765, 0.529], ["Mg", 0.2803, 0.2112, 0.6017], ["O", 0.3486, 0.7121, 0.6843], ["O", 0.5347, 0.6885, 0.4963], ["O", 0.3642, 0.3662, 0.5502], ["O", 0.6967, 0.1302, 0.2438], ["Mg", 0.9662, 0.1613, 0.5887], ["Ba", 0.9589, 0.8599, 0.4174], ["Mg", 0.0179, 0.6845, 0.7011], ["Mg", 0.4404, 0.5833, 0.259], ["Mg", 0.7158, 0.6723, 0.4841], ["O", 0.1869, 0.8736, 0.6887], ["Mg", 0.8757, 0.6626, 0.5939], ["O", 0.8895, 0.2689, 0.6277], ["O", 0.9725, 0.4423, 0.302], ["Mg", 0.6874, 0.5078, 0.7183], ["O", 0.2736, 0.7294, 0.797], ["O", 0.8524, 0.6184, 0.4646], ["Mg", 0.7115, 0.7145, 0.3404], ["Mg", 0.149, 0.3452, 0.2767], ["Mg", 0.7474, 0.8475, 0.5639], ["O", 0.6381, 0.6281, 0.4072], ["O", 0.1099, 0.5459, 0.4969], ["Mg", 0.137, 0.5382, 0.7682], ["Mg", 0.6339, 0.1589, 0.4619], ["O", 0.9435, 0.15, 0.4323], ["Mg", 0.0485, 0.0243, 0.8408], ["O", 0.3233, 0.3701, 0.2468], ["O", 0.8391, 0.617, 0.6654], ["Mg", 0.0131, 0.0645, 0.3172], ["O", 0.8053, 0.3142, 0.4878], ["O", 0.909, 0.8647, 0.6072], ["O", 0.9516, 0.4366, 0.8045], ["Mg", 0.1396, 0.2115, 0.4198], ["Mg", 0.9586, 0.3011, 0.3498], ["Mg", 0.7193, 0.7599, 0.7634], ["Mg", 0.9401, 0.5624, 0.5126], ["Mg", 0.8855, 0.3093, 0.2459], ["O", 0.6522, 0.9937, 0.4558], ["Mg", 0.4454, 0.7543, 0.831], ["Mg", 0.8385, 0.0534, 0.4935], ["Mg", 0.3649, 0.9916, 0.529], ["O", 0.406, 0.2627, 0.7633], ["Mg", 0.6161, 0.9946, 0.7808], ["O", 0.9455, 0.9902, 0.9034], ["O", 0.597, 0.5838, 0.2884], ["O", 0.8286, 0.167, 0.886], ["O", 0.4725, 0.0323, 0.7478], ["Ba", 0.521, 0.4279, 0.8433], ["O", 0.5478, 0.9217, 0.3143], ["O", 0.3032, 0.5897, 0.573], ["O", 0.4156, 0.0789, 0.3677], ["O", 0.2912, 0.5542, 0.3084], ["Mg", 0.501, 0.9447, 0.2446], ["Mg", 0.4803, 0.8181, 0.4643], ["Mg", 0.7631, 0.0272, 0.3956], ["Mg", 0.4844, 0.2002, 0.7085], ["O", 0.5947, 0.6121, 0.7062], ["Mg", 0.8977, 0.5872, 0.8132], ["O", 0.9545, 0.1796, 0.2801], ["Mg", 0.8553, 0.4267, 0.651], ["O", 0.2055, 0.9915, 0.819], ["O", 0.8513, 0.9129, 0.8089], ["Mg", 0.3743, 0.7602, 0.3371], ["Mg", 0.1583, 0.797, 0.8283], ["O", 0.2003, 0.0852, 0.4445], ["Mg", 0.0338, 0.9071, 0.5452], ["Mg", 0.4945, 0.5945, 0.562], ["O", 0.7676, 0.4241, 0.2193], ["Mg", 0.8383, 0.3374, 0.7451], ["Mg", 0.871, 0.3058, 0.5558], ["O", 0.4797, 0.168, 0.493], ["O", 0.2272, 0.7785, 0.2969], ["O", 0.2335, 0.0526, 0.556], ["Mg", 0.725, 0.7412, 0.6571], ["O", 0.1086, 0.174, 0.6295], ["Mg", 0.1776, 0.6606, 0.4343], ["Mg", 0.7357, 0.5212, 0.2789], ["O", 0.0303, 0.7396, 0.7697], ["Ba", 0.1638, 0.4316, 0.6548], ["Mg", 0.6264, 0.1188, 0.8861], ["Mg", 0.0617, 0.7699, 0.3287], ["Mg", 0.2246, 0.4388, 0.5205], ["Mg", 0.0004, 0.9965, 0.6648], ["Mg", 0.4605, 0.5789, 0.436], ["O", 0.0535, 0.7406, 0.5538], ["O", 0.146, 0.2756, 0.3498], ["Mg", 0.9189, 0.0561, 0.7566], ["O", 0.5921, 0.7675, 0.6118], ["O", 0.0917, 0.4368, 0.2212], ["Mg", 0.437, 0.6315, 0.7261], ["Ba", 0.6774, 0.0307, 0.655], ["O", 0.6311, 0.3281, 0.306], ["Mg", 0.2183, 0.7099, 0.5425], ["O", 0.6888, 0.6145, 0.5597], ["Mg", 0.2951, 0.9839, 0.3058], ["Mg", 0.1306, 0.9393, 0.7498], ["O", 0.3677, 0.8851, 0.5864], ["Ba", 0.4186, 0.3208, 0.3377], ["Mg", 0.9899, 0.3456, 0.4627], ["Mg", 0.7723, 0.9547, 0.8674], ["O", 0.8143, 0.9149, 0.6999], ["O", 0.2821, 0.3996, 0.4453], ["O", 0.8571, 0.4694, 0.5792], ["Mg", 0.2894, 0.9735, 0.4213], ["O", 0.8675, 0.8872, 0.5032], ["O", 0.0946, 0.0818, 0.7274], ["O", 0.4536, 0.6174, 0.8733], ["Ba", 0.8118, 0.4646, 0.3897], ["O", 0.7783, 0.0438, 0.5635], ["O", 0.7579, 0.1766, 0.3606], ["Mg", 0.3181, 0.2074, 0.4977], ["Mg", 0.1462, 0.5886, 0.2732], ["O", 0.4462, 0.7476, 0.2229], ["O", 0.806, 0.1521, 0.7654], ["O", 0.4091, 0.1713, 0.6404], ["H", 0.1312, 0.444, 0.1887], ["H", 0.7893, 0.4609, 0.186], ["H", 0.3214, 0.32, 0.2173], ["H", 0.4405, 0.7347, 0.1873], ["H", 0.9489, 0.9229, 0.9251], ["H", 0.8865, 0.1891, 0.9153], ["H", 0.4324, 0.6178, 0.908], ["H", 0.001, 0.6559, 0.9059]]}, "structure_after_r2scan": {"lattice_angstrom": [[11.0, 0.0, 0.0], [-5.5, 9.526, 0.0], [0.0, 0.0, 26.81]], "sites_fractional": [["Mo", 0.2715, 0.6751, 0.0521], ["S", 0.9397, 0.3415, 0.9945], ["S", 0.9365, 0.3404, 0.1104], ["Mo", 0.4376, 0.0086, 0.0514], ["S", 0.1052, 0.6752, 0.994], ["S", 0.1051, 0.6742, 0.1108], ["Mo", 0.271, 0.1748, 0.0519], ["S", 0.9389, 0.8419, 0.9953], ["S", 0.9386, 0.8411, 0.1114], ["Mo", 0.4395, 0.5086, 0.052], ["S", 0.1027, 0.1735, 0.994], ["S", 0.1059, 0.1749, 0.1113], ["Mo", 0.6049, 0.8414, 0.0523], ["S", 0.2713, 0.5073, 0.9943], ["S", 0.2736, 0.5092, 0.1102], ["Mo", 0.6048, 0.3411, 0.051], ["S", 0.27, 0.0077, 0.9935], ["S", 0.2723, 0.0091, 0.1104], ["Mo", 0.772, 0.6756, 0.0526], ["S", 0.4376, 0.3417, 0.9932], ["S", 0.4391, 0.3412, 0.11], ["Mo", 0.9384, 0.008, 0.0531], ["S", 0.6063, 0.6758, 0.9938], ["S", 0.6048, 0.675, 0.1108], ["Mo", 0.7711, 0.1737, 0.0523], ["S", 0.438, 0.8408, 0.9935], ["S", 0.4383, 0.844, 0.1096], ["Mo", 0.9386, 0.5083, 0.052], ["S", 0.6056, 0.1736, 0.9929], ["S", 0.6041, 0.1751, 0.1099], ["Mo", 0.1051, 0.8413, 0.0527], ["S", 0.7723, 0.5099, 0.9934], ["S", 0.7708, 0.5078, 0.1091], ["Mo", 0.1052, 0.3407, 0.0528], ["S", 0.772, 0.0068, 0.9946], ["S", 0.7707, 0.008, 0.1111], ["O", 0.5122, 0.2197, 0.8625], ["Ba", 0.5705, 0.3527, 0.5712], ["O", 0.7899, 0.9137, 0.3453], ["O", 0.8371, 0.6397, 0.328], ["Mg", 0.5828, 0.2211, 0.2376], ["O", 0.1046, 0.7752, 0.3994], ["O", 0.702, 0.5803, 0.7897], ["Mg", 0.9187, 0.2709, 0.8277], ["O", 0.3388, 0.6674, 0.4063], ["O", 0.054, 0.2123, 0.8182], ["O", 0.5303, 0.7957, 0.774], ["O", 0.0914, 0.9537, 0.3189], ["O", 0.4015, 0.0583, 0.2465], ["O", 0.0295, 0.4508, 0.4011], ["Mg", 0.3842, 0.7606, 0.6179], ["Mg", 0.3077, 0.8443, 0.7324], ["O", 0.301, 0.8478, 0.4791], ["O", 0.2337, 0.4646, 0.748], ["Mg", 0.7314, 0.0258, 0.2936], ["O", 0.973, 0.6977, 0.8768], ["Mg", 0.2594, 0.9774, 0.6289], ["O", 0.5642, 0.9542, 0.8577], ["Mg", 0.1995, 0.2718, 0.7635], ["Mg", 0.3825, 0.1208, 0.8092], ["Mg", 0.556, 0.1134, 0.3307], ["O", 0.9828, 0.5058, 0.7077], ["Mg", 0.2049, 0.474, 0.3735], ["O", 0.6698, 0.3392, 0.7032], ["O", 0.0078, 0.2796, 0.5309], ["Mg", 0.2575, 0.2202, 0.6041], ["O", 0.3297, 0.7227, 0.6864], ["O", 0.5166, 0.6781, 0.4926], ["O", 0.3444, 0.3769, 0.5544], ["O", 0.6758, 0.109, 0.2362], ["Mg", 0.9452, 0.1696, 0.5916], ["Ba", 0.9308, 0.8509, 0.4184], ["Mg", 0.9974, 0.6934, 0.7041], ["Mg", 0.422, 0.5704, 0.2553], ["Mg", 0.6997, 0.6809, 0.4976], ["O", 0.1671, 0.882, 0.6914], ["Mg", 0.8586, 0.6725, 0.5967], ["O", 0.8688, 0.2787, 0.6303], ["O", 0.9816, 0.415, 0.2962], ["Mg", 0.6668, 0.5165, 0.7196], ["O", 0.2486, 0.7366, 0.8003], ["O", 0.8044, 0.6083, 0.466], ["Mg", 0.6837, 0.6924, 0.3333], ["Mg", 0.1177, 0.3313, 0.2759], ["Mg", 0.7315, 0.8653, 0.569], ["O", 0.5613, 0.5533, 0.3858], ["O", 0.0815, 0.5462, 0.4973], ["Mg", 0.1149, 0.5456, 0.7706], ["Mg", 0.6073, 0.1498, 0.4722], ["O", 0.9201, 0.1495, 0.4325], ["Mg", 0.0246, 0.032, 0.8424], ["O", 0.2954, 0.3588, 0.2455], ["O", 0.8202, 0.6247, 0.6681], ["Mg", 0.9879, 0.046, 0.3145], ["O", 0.7828, 0.3128, 0.4893], ["O", 0.8915, 0.8766, 0.6101], ["O", 0.9285, 0.4457, 0.8077], ["Mg", 0.1149, 0.2037, 0.4199], ["Mg", 0.9387, 0.2908, 0.3527], ["Mg", 0.6965, 0.7672, 0.765], ["Mg", 0.9126, 0.5662, 0.512], ["Mg", 0.8706, 0.286, 0.241], ["O", 0.6293, 0.9896, 0.4562], ["Mg", 0.4193, 0.7608, 0.8346], ["Mg", 0.8194, 0.0594, 0.495], ["Mg", 0.3284, 0.9931, 0.528], ["O", 0.3802, 0.2674, 0.7666], ["Mg", 0.5929, 0.9994, 0.7834], ["O", 0.9111, 0.9648, 0.906], ["O", 0.5936, 0.5819, 0.2734], ["O", 0.8049, 0.174, 0.8887], ["O", 0.4498, 0.0393, 0.7521], ["Ba", 0.4938, 0.4386, 0.8428], ["O", 0.5242, 0.9134, 0.311], ["O", 0.2827, 0.6004, 0.5726], ["O", 0.3838, 0.0652, 0.364], ["O", 0.283, 0.5521, 0.3063], ["Mg", 0.4774, 0.93, 0.2412], ["Mg", 0.4562, 0.8098, 0.4634], ["Mg", 0.7417, 0.0209, 0.3958], ["Mg", 0.4617, 0.2075, 0.7116], ["O", 0.5723, 0.6196, 0.7074], ["Mg", 0.8723, 0.5953, 0.8148], ["O", 0.9329, 0.1501, 0.2715], ["Mg", 0.834, 0.4358, 0.653], ["O", 0.1816, 0.9981, 0.823], ["O", 0.8257, 0.9214, 0.8111], ["Mg", 0.3563, 0.7511, 0.3358], ["Mg", 0.1323, 0.8034, 0.8313], ["O", 0.174, 0.0753, 0.4463], ["Mg", 0.0128, 0.9181, 0.5467], ["Mg", 0.4714, 0.6029, 0.5638], ["O", 0.7588, 0.4027, 0.2193], ["Mg", 0.8177, 0.3458, 0.7472], ["Mg", 0.8539, 0.3163, 0.5575], ["O", 0.4563, 0.1742, 0.497], ["O", 0.2044, 0.7653, 0.2964], ["O", 0.2084, 0.0622, 0.5587], ["Mg", 0.6997, 0.7471, 0.6576], ["O", 0.0877, 0.1856, 0.6339], ["Mg", 0.1537, 0.6518, 0.4334], ["Mg", 0.719, 0.5041, 0.2759], ["O", 0.0062, 0.7491, 0.7728], ["Ba", 0.1438, 0.443, 0.6559], ["Mg", 0.6032, 0.129, 0.8876], ["Mg", 0.0392, 0.7545, 0.3297], ["Mg", 0.2038, 0.439, 0.5226], ["Mg", 0.9786, 0.0057, 0.6679], ["Mg", 0.4359, 0.5583, 0.4343], ["O", 0.0274, 0.7482, 0.5504], ["O", 0.1196, 0.2662, 0.3498], ["Mg", 0.8916, 0.0611, 0.7582], ["O", 0.569, 0.7819, 0.6129], ["O", 0.0806, 0.4302, 0.2126], ["Mg", 0.4146, 0.6386, 0.7283], ["Ba", 0.6538, 0.0414, 0.6573], ["O", 0.6095, 0.3109, 0.3042], ["Mg", 0.1937, 0.7138, 0.5412], ["O", 0.6676, 0.627, 0.5686], ["Mg", 0.2702, 0.9739, 0.3003], ["Mg", 0.1127, 0.9491, 0.7524], ["O", 0.3379, 0.891, 0.5868], ["Ba", 0.4001, 0.3205, 0.3369], ["Mg", 0.969, 0.347, 0.4638], ["Mg", 0.7485, 0.9625, 0.87], ["O", 0.7881, 0.9236, 0.7015], ["O", 0.2578, 0.3811, 0.4521], ["O", 0.836, 0.4783, 0.5804], ["Mg", 0.2607, 0.964, 0.4191], ["O", 0.8424, 0.89, 0.5064], ["O", 0.0686, 0.0867, 0.7318], ["O", 0.4192, 0.62, 0.8777], ["Ba", 0.7677, 0.449, 0.3929], ["O", 0.7572, 0.0557, 0.5649], ["O", 0.7403, 0.1608, 0.3541], ["Mg", 0.2943, 0.2199, 0.4965], ["Mg", 0.1401, 0.5815, 0.2678], ["O", 0.4122, 0.7282, 0.2194], ["O", 0.7833, 0.1604, 0.7692], ["O", 0.3873, 0.1794, 0.6434], ["H", 0.1337, 0.4309, 0.184], ["H", 0.7856, 0.4466, 0.187], ["H", 0.305, 0.2979, 0.2221], ["H", 0.4097, 0.7152, 0.1839], ["H", 0.8998, 0.8718, 0.9061], ["H", 0.8635, 0.2156, 0.9176], ["H", 0.364, 0.5942, 0.9076], ["H", 0.9769, 0.6488, 0.9058]]}, "definitions": "The barrier for holes is the channel's valence edge less the insulator's, and that for electrons is the insulator's conduction edge less the channel's. By our own rule, the glass's valence edge passes over one filled level for every 20 anions, which in oxides usually puts it 0.2 to 0.7 eV under the highest, and with nitrogen can put it further. Its conduction edge passes over up to as many empty levels that are spread over fewer than ten atoms.", "run_times": ["r²SCAN and HSE06 on the channel in our DFT code, 2 runs (3 to 12 atoms): 8 to 30 s each on 16 vCPUs (AMD EPYC, Intel Xeon).", "melt, quench and vibrations of the glass with PET-MAD, 6 runs (126 atoms): 1,960 to 3,613 s each on 4 vCPUs (AMD EPYC).", "r²SCAN relaxation of the glass in our DFT code, 6 runs (126 atoms): 153 to 312 s each on 16 vCPUs (AMD EPYC, Intel Xeon).", "levels of the glass in our DFT code, once with HSE06 and twice with dielectric-dependent PBE0, 6 runs (126 atoms): 444 to 692 s each on 16 vCPUs (AMD EPYC).", "melt and quench of the film with PET-MAD, 16 runs (152 atoms): 1,281 to 3,345 s each on 4 vCPUs (AMD EPYC, Intel Xeon).", "relaxation of the sheet on the film with PET-MAD and D3, 16 runs (188 atoms): 494 to 800 s each on 4 vCPUs (AMD EPYC).", "r²SCAN+rVV10 relaxation of the stack in our DFT code, 16 runs (188 atoms): 93 to 398 s each on 16 vCPUs (AMD EPYC, Intel Xeon)."]}